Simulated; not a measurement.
{"material": "amorphous ZrO₂", "defect": "interstitial Na", "method": "These results are calculated by density functional theory, in the hybrid HSE06 unless a key names another functional. The film is modelled by 6 periodic cells, with no surface, which were chosen from 12 for a low energy and a wide gap. First the learned potential PET-MAD-S 1.6 quenched them from the melt at about 70 K/ps, with springs to keep hot anions from pairing. r²SCAN then aged each by keeping whichever of over 100 local disturbances lowered it, and r²SCAN+rVV10 relaxed it to zero stress. Plain r²SCAN then relaxed its atoms once more. Each site is a random hollow of a cell. The film only relaxes about the defect, and isn't melted or annealed with it, so an impurity that was there during growth may be bonded otherwise. The search can move the defect by a bond or more, and to another place at each charge. Our plane-wave PAW DFT code relaxed each charge at fixed volume and spin, first in r²SCAN (500 eV) from distorted starts and from the neighbouring charges' structures, and then in HSE06 (450 eV) from the best of those, at Γ. Spin–orbit coupling and zero-point motion are left out. Charged cells have Kumagai and Oba's correction, and vertical levels that of Gake et al., both in our own code, with the film's dielectric constants from perturbation theory in r²SCAN, at Γ in one to three of its cells.", "known_error": "In our tests, mostly on vacancies, H and main-group guests in oxides and nitrides, a site's thermodynamic level in HSE06 moved by 0.05 eV in VASP at the same structures (root mean square), by 0.2 in a cell four times as large, and by 0.2 with 60% more starts, which moved a mean of six sites by 0.1. Most hardly moved, and a few by 1 eV or more. Those starts moved HSE06's vertical levels by 0.4 eV, and formation energies in both HSE06 and r²SCAN by 0.2, apart from two sites in Si₃N₄. Where we compared them, HSE06's gaps of such cells lay from about 1.5 eV under measured ones (SiO₂ and AlN) to about 1 over (Nb₂O₅), so whether a level near an edge is in a real film's gap isn't settled.", "check_against_measurements": "In HSE06, eleven vertical levels in amorphous oxides were 0.9 eV from measured absorption, photoemission and detrapping energies (root mean square), which misses our bar of 0.6, though an absorption also has the attraction that these leave out. The error in a change was 1.2 eV, against 2.1 for predicting none. HSE06's thermodynamic levels in two silicate glasses failed against redox potentials in melts: under 80% of pairs were in order, and changes were worse than predicting none. A melt compensates each charge and these cells don't, and the errors follow the defect's charge, by about 1 eV for each unit.", "definitions": "A level is the Fermi level at which two relaxed charges are equal in energy, whatever barrier lies between them. A vertical level keeps the atoms of its first charge, and has no attraction between electron and hole. Each method's edges are its own highest filled and lowest empty levels of the same cell with nothing added. They can be tail states, and they and the film's own traps can lie on the miscoordinated atoms that a fast quench leaves. U is the level at which a charge gains an electron less that at which it loses one. It is given only at sites where every carrier is on or beside the defect, and the spin on the Na changes in both steps with no bond between anions made or broken, so its mean needn't be the difference of the mean levels. A carrier counts as spread if under about half of it lies in a sphere of 15 atoms' volume. So small a cell can't hold a shallow, hydrogen-like state. A state with no unpaired electron is spin-restricted. Each method has its own state of each charge, which is the lowest that it found, except that one with a spread carrier has to be 0.7 eV lower to count, and one with a carrier trapped elsewhere 0.5 eV. Charges that weren't tried can be lower, as the film itself can trap further carriers. A bond is any contact within 0.45 Å of the covalent radii's sum that no third atom bridges at over 80°. Formation energies have the Fermi level at the method's own valence edge, and exchange atoms with bcc Na. They leave out what the glass itself gained, where undoing the defect shows a gain. If the Na held all the change, its formal valence would be the charge. An atom's spin or share is that in its Voronoi cell.", "charges_tried": ["+1", "0"], "site": "5 of 6", "place_angstrom": [0.94, 3.51, 3.65], "the_host_cells_atoms_by_number_of_bonds_in_r2scan": {"O": {"2": 2, "3": 42, "4": 27, "5": 1}, "Zr": {"5": 1, "6": 13, "7": 16, "8": 6}}, "structure_before_relaxing_made_from_the_r2scan_host": {"lattice_angstrom": [[11.204, 0.225, 0.148], [0.222, 10.818, -0.21], [0.147, -0.21, 11.094]], "positions_angstrom": {"O1": [10.89, 10.2, 6.5], "O2": [0.36, 4.47, 8.98], "O3": [2.7, 1.7, 4.26], "O4": [1.97, 10.28, 7.81], "O5": [10.08, 2.82, 10.54], "O6": [5.48, 2.83, 4.78], "O7": [5.04, 0.45, 3.21], "O8": [6.17, 8.89, 4.09], "O9": [1.92, 9.09, 10.5], "O10": [4.14, 3.15, 9.76], "O11": [0.84, 1.11, 2.37], "O12": [7.77, 1.85, 2.73], "O13": [2.63, 1.55, 0.39], "O14": [1.19, 3.8, 0.32], "O15": [4.67, 7.08, 9.78], "O16": [3.24, 2.9, 6.46], "O17": [1.28, 7.68, 4.29], "O18": [2.52, 5.21, 7.84], "O19": [7.47, 0.06, 6.06], "O20": [2.7, 5.44, 1.47], "O21": [10.28, 1.81, 4.56], "O22": [6.87, 7.38, 0.7], "O23": [0.3, 4.13, 6.04], "O24": [10.19, 2.56, 7.76], "O25": [10.8, 9.93, 1.43], "O26": [4.38, 7.54, 1.71], "O27": [7.12, 6.85, 3.22], "O28": [11.03, 7.25, 10.78], "O29": [4.79, 0.23, 5.97], "O30": [9.69, 4.94, 4.52], "O31": [9.7, 10.87, 9.05], "O32": [9.7, 5.46, 0.85], "O33": [10.07, 2.91, 2.05], "O34": [9.14, 7.84, 1.9], "O35": [2.51, 10.11, 5.38], "O36": [2.15, 5.13, 4.26], "O37": [9.0, 8.88, 10.55], "O38": [9.23, 0.97, 0.76], "O39": [6.36, 2.26, 7.9], "O40": [8.51, 8.19, 6.68], "O41": [6.8, 10.05, 9.03], "O42": [8.43, 10.26, 3.4], "O43": [9.81, 7.74, 4.38], "O44": [4.18, 0.34, 8.48], "O45": [7.2, 5.64, 5.64], "O46": [0.42, 6.78, 6.59], "O47": [3.89, 7.79, 4.62], "O48": [4.35, 9.53, 10.66], "O49": [1.83, 1.82, 8.64], "O50": [10.95, 10.18, 3.94], "O51": [1.6, 7.66, 1.62], "O52": [2.91, 10.03, 2.82], "O53": [8.48, 4.42, 7.31], "O54": [7.82, 2.66, 5.45], "O55": [4.72, 5.53, 3.45], "O56": [4.66, 5.13, 5.95], "O57": [5.74, 7.42, 6.9], "O58": [7.32, 7.23, 9.29], "O59": [0.99, 1.46, 6.32], "O60": [2.79, 7.69, 7.61], "O61": [0.53, 0.34, 10.2], "O62": [7.14, 1.96, 10.75], "O63": [0.31, 8.46, 8.47], "O64": [6.81, 9.99, 0.74], "O65": [9.6, 6.25, 8.82], "O66": [7.54, 4.67, 2.09], "O67": [2.15, 6.25, 10.26], "O68": [5.98, 4.94, 8.21], "O69": [3.77, 3.03, 2.38], "O70": [11.19, 6.23, 2.79], "O71": [7.97, 4.44, 10.28], "O72": [5.27, 4.54, 0.44], "Zr73": [6.42, 3.89, 6.37], "Zr74": [3.07, 7.94, 0.08], "Zr75": [6.74, 1.24, 4.27], "Zr76": [5.82, 5.89, 1.76], "Zr77": [6.13, 8.51, 10.31], "Zr78": [9.62, 4.12, 9.04], "Zr79": [8.42, 3.24, 0.89], "Zr80": [3.2, 1.03, 2.34], "Zr81": [0.26, 2.06, 0.53], "Zr82": [7.96, 0.06, 10.62], "Zr83": [11.11, 0.8, 8.26], "Zr84": [11.08, 8.49, 2.81], "Zr85": [0.84, 6.49, 8.65], "Zr86": [8.92, 6.85, 10.73], "Zr87": [10.99, 9.47, 10.43], "Zr88": [6.07, 3.49, 9.68], "Zr89": [9.68, 0.8, 2.75], "Zr90": [4.27, 6.28, 7.85], "Zr91": [3.67, 3.69, 4.51], "Zr92": [6.09, 0.3, 7.6], "Zr93": [0.67, 5.75, 0.69], "Zr94": [7.34, 8.83, 2.36], "Zr95": [0.93, 0.61, 4.47], "Zr96": [1.55, 3.49, 7.53], "Zr97": [9.26, 9.5, 5.44], "Zr98": [7.84, 6.55, 7.5], "Zr99": [3.29, 3.73, 0.51], "Zr100": [2.96, 0.88, 6.88], "Zr101": [2.69, -0.08, 9.9], "Zr102": [9.7, 3.31, 5.79], "Zr103": [1.42, 8.63, 6.53], "Zr104": [9.01, 5.92, 2.86], "Zr105": [5.75, 6.85, 4.9], "Zr106": [2.85, 6.77, 3.14], "Zr107": [4.32, 9.78, 4.24], "Zr108": [0.25, 5.83, 4.84], "Na109": [0.94, 3.51, 3.65]}}, "gap_in_hse06_ev": 5.26, "gap_in_r2scan_ev": 4.09, "levels": [{"charges": "+1/0", "above_valence_edge_in_hse06_ev": 4.68, "below_conduction_edge_in_hse06_ev": 0.58, "above_valence_edge_in_r2scan_ev": 3.78, "notes_on_hse06": ["Here a carrier lies mainly on the film's atoms beyond the defect's first neighbours at charge 0, in a trap that the film has anyway or that the defect made."]}], "states_in_hse06": [{"charge": "+1", "unpaired_electrons": 0, "lowest_of_the_charges_tried_at_fermi_levels": "below 4.68 eV", "formation_energy_in_r2scan_ev": -3.77, "correction_included_in_hse06_ev": 0.19, "bonds_of_the_added_Na": "O at 2.28, O at 2.45, O at 2.47, O at 2.55, O at 2.62, O at 2.69, O at 2.69 Å", "unpaired_electrons_tried_in_either_method": [0], "starts": {"HSE06": 2, "r²SCAN": 7}, "largest_force_ev_per_angstrom": 0.017, "relaxed_positions_of_atoms_that_moved_over_0.15_angstrom": {"O3": [2.52, 1.9, 4.14], "O52": [2.81, 10.18, 2.96], "Na109": [0.6, 3.42, 3.2]}}, {"charge": "0", "unpaired_electrons": 1, "carriers": "some trapped elsewhere in the film", "lowest_of_the_charges_tried_at_fermi_levels": "above 4.68 eV", "formation_energy_in_r2scan_ev": 0.02, "bonds_of_the_added_Na": "O at 2.29, O at 2.45, O at 2.48, O at 2.54, O at 2.59, O at 2.69, O at 2.69 Å", "atoms_with_most_spin": [{"atom": "Zr82", "spin": 0.35, "from_the_added_atom_angstrom": 6.6, "bonds": "O at 2.04, O at 2.10, O at 2.10, O at 2.13, O at 2.20, O at 2.30 Å"}, {"atom": "Zr92", "spin": 0.27, "from_the_added_atom_angstrom": 7.8, "bonds": "O at 2.00, O at 2.04, O at 2.09, O at 2.14, O at 2.18 Å"}], "unpaired_electrons_tried_in_either_method": [1], "starts": {"HSE06": 4, "r²SCAN": 16}, "largest_force_ev_per_angstrom": 0.035, "relaxed_positions_of_atoms_that_moved_over_0.15_angstrom": {"O3": [2.51, 1.93, 4.13], "O41": [6.73, 9.9, 9.05], "O52": [2.81, 10.2, 2.98], "Na109": [0.6, 3.41, 3.21]}}]}